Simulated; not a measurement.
{"formula": "Y2Si3O3N4", "space_group": "P-42_1m", "property": "band gap under pressure", "method": {"name": "r²SCAN, from cells of slightly less and more volume with the shape and atoms relaxed, at 0 K", "program": "dft", "known_error": "In our tests of r²SCAN on nine mostly stiff crystals without moments, the gap's dE/d ln V was on average 1.0 eV from the measured one and its dE/dP 7 meV per GPa, though a soft crystal's error per GPa can be many times that."}, "notes": ["The remaining notes are on the crystal's structure and ground state.", "The gap in r²SCAN is typically 20 to 30% too narrow, by our tests."], "structure": {"cell": {"a": 7.591, "c": 4.903}, "sites": [["Y", "4e", 0.1702, 0.6702, 0.4965], ["Si", "2a", 0, 0, 0], ["Si", "4e", 0.3551, 0.8551, 0.0549], ["O", "2c", 0, 0.5, 0.8165], ["O", "4e", 0.3688, 0.8688, 0.7218], ["N", "8f", 0.0766, 0.1677, 0.7928]], "relaxed_in": "r²SCAN", "starting_structure": "a calculated one from the Materials Project"}, "values": {"gap_slope_with_pressure_meV_per_GPa": 8.7, "gap_slope_with_log_volume_eV": -1.49, "least_direct_gap_slope_with_log_volume_eV": -2.11, "hydrostatic_bulk_modulus_GPa": 170}, "ground_state": {"method": "r²SCAN", "program": "dft", "energy_above_hull_meV_per_atom": 26, "band_gap_eV": 3.28, "magnetic_order": "none"}, "notes_on_the_results": {"notes": ["With 2% less and more volume (steps of 0.02 in ln V), and the shape and atoms relaxed, the pressure changes by +3.55 and −3.27 GPa, which is a bulk modulus of 170 GPa. Each 1% of volume changes a by 0.30% and c by 0.40%.", "The r²SCAN gap changes by +29 meV when squeezed and by −31 meV when stretched, so dE/d ln V is −1.49 eV and dE/dP is 8.7 meV per GPa.", "The least direct gap changes by +42 meV when squeezed and by −43 meV when stretched, so its dE/d ln V is −2.11 eV and its dE/dP is 12.4 meV per GPa."]}, "run_times": {"this_property": ["r²SCAN relaxation in a fixed cell, 5 runs (24 atoms, 128 k-points): from 13 s (3 steps) to 28 s (5 steps) on 16 vCPUs (AMD EPYC), summing to 1.7 min.", "r²SCAN single point with band energies, 3 runs (24 atoms, 45 k-points, bands at 31 k-points): 9 to 12 s each on 16 vCPUs (AMD EPYC), summing to 32 s.", "Together these used 35 vCPU-minutes."]}}